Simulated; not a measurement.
{"formula": "CsRb2MnO4", "space_group": "I-42m", "property": "magnetic ground state among collinear orders", "method": {"name": "r²SCAN+U (U = 1.7 eV on Mn)", "program": "dft", "known_error": "On oxides and halides with a U in our tests, it told rightly whether a magnet has a net moment or is an antiferromagnet in 158 of 184, missed measured ordered moments by 0.3 μB on average, and gave an order to 10 of 11 that really have none. Its competing phases and elements may have used any of our builds. Put on one zero, their energies agreed within 0.13 meV per atom in nine of ten, but about one magnetic run in fifty ended in another state."}, "notes": ["The moments are spins alone, and a site's is that within a sphere whose radius is about 0.4 of its atom's shortest bond.", "In our tests on oxides, the gap in r²SCAN with a U missed measured ones by 0.5 eV on average, and was about as often too wide as too narrow."], "caution": "Some of these results are doubtful; see the notes after them.", "values": {"magnetic_order": "antiferromagnetic", "kind_of_order_is_decided_in_this_method": false, "net_moment_μB_per_formula_unit": 0.0, "site_moments_μB": {"Mn": [1.57, -1.57]}, "list_of_orders": [{"order": "the ground state's order (spins opposed in half of the Mn–Mn pairs at 6.09 Å and all at 6.72 Å)", "energy_meV_per_magnetic_atom": -0.3}, {"order": "spins opposed in half of the Mn–Mn pairs at 6.09 Å and half at 6.72 Å", "energy_meV_per_magnetic_atom": -0.2}, {"order": "spins opposed in all of the Mn–Mn pairs at 6.09 Å and none at 6.72 Å", "energy_meV_per_magnetic_atom": 0.0}, {"order": "parallel spins", "energy_meV_per_magnetic_atom": 0}]}, "structure": {"cell": {"a": 6.716, "c": 7.634}, "sites": [["Cs", "2a", 0, 0, 0], ["Rb", "4d", 0, 0.5, 0.25], ["Mn", "2b", 0, 0, 0.5], ["O", "8i", 0.1474, 0.1474, 0.3738]], "relaxed_in": "r²SCAN+U (U = 1.7 eV on Mn)", "starting_structure": "a calculated one, made by putting other elements into a structure from the Materials Project or the Crystallography Open Database and relaxing it with the learned potential PET-OMat"}, "ground_state": {"method": "r²SCAN+U", "program": "dft", "energy_above_hull_meV_per_atom": 52}, "notes_on_the_results": {"notes": ["By their coarse meshes of k-points, the list's energies can be several meV off.", "The lowest orders that were compared lie within 1 meV per magnetic atom of each other, so in this method the crystal would order only below about 10 K, if at all, unless other pairs of spins couple more strongly.", "The magnetic order is undecided, since the lowest states are too close to rank with confidence. One of them has a net moment of 2.0 μB per formula unit, and the values are for another. Spins are opposed in half of the Mn–Mn pairs at 6.09 Å and in all at 6.72 Å. The spins form alternating (110) layers, 4.7 Å apart. With its spins parallel, the net moment is 2.00 μB per formula unit, which counts the spin outside the spheres too.", "This is the lowest state found from five collinear starts. The list's distances and energies, per Mn, are from rougher runs with fewer k-points, on the structure relaxed from parallel spins. With the full k-points, and relaxed only where that promised a gain, this state lies 0.3 meV per Mn below parallel spins. Relaxing this order promised next to no gain, so its structure is the one to which the parallel start relaxed. The gap depends on the order: in r²SCAN+U and on the same k-points, another state, with a net moment of 2.0 μB per formula unit, has a gap that is 0.13 eV narrower. The list leaves out the state without moments, which lies at +1627.", "The electrons with a U may settle in several states, and this is the lowest that a search found in this cell."]}}